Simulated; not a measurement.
{"material": "hydrogenated amorphous silicon, with 10% H", "defect": "Al in place of Si", "method": "These results are calculated by density functional theory, in the hybrid HSE06 unless a key names another functional. The film is modelled by 6 periodic cells, with no surface, which were chosen from 20 for a low energy, a wide gap and few dangling bonds. First learned NEP potentials quenched them from the melt at about 20 K/ps and a chosen density, with springs against gas molecules, and the learned PET-MAD-S 1.6 annealed those. r²SCAN then aged each by keeping whichever of over 100 local disturbances lowered it, and r²SCAN+rVV10 relaxed it to zero stress. Plain r²SCAN then relaxed its atoms once more. Each site is a random Si atom of a cell. The film only relaxes about the defect, and isn't melted or annealed with it, so an impurity that was there during growth may be bonded otherwise. A plane-wave PAW code relaxed each charge at fixed volume and spin, first in r²SCAN (500 eV) from distorted starts and from the neighbouring charges' structures, and then in HSE06 (450 eV) from the best of those, at Γ. Spin–orbit coupling and zero-point motion are left out. Charged cells have Kumagai and Oba's correction, and vertical levels that of Gake et al., both in our own code, with the film's dielectric constants from perturbation theory in r²SCAN, at Γ in one to three of its cells.", "known_error": "The cell's size and the search weren't tested for this film. In oxides and nitrides each moved a site's level in HSE06 by about 0.2 eV. Three of its six cells have a three-fold Si of their own, and HSE06 gaps about 0.35 eV narrower. A state with no unpaired electron may hold its pair away from any added defect.", "check_against_measurements": "Only one quantity was checked in this film. In HSE06, the U of the dangling bond that an H vacancy leaves was 0.15 eV, with a standard deviation of 0.24 over four sites, against about 0.3 from spin resonance.", "definitions": "A level is the Fermi level at which two relaxed charges are equal in energy, whatever barrier lies between them. A vertical level keeps the atoms of its first charge, and has no attraction between electron and hole. Each method's edges are its own highest filled and lowest empty levels of the same cell with nothing added. They can be tail states, and they and the film's own traps can lie on the miscoordinated atoms that a fast quench leaves. U is the level at which a charge gains an electron less that at which it loses one. It is given only at sites where every carrier is on or beside the defect, and the spin on the Al changes in both steps with no bond between anions made or broken, so its mean needn't be the difference of the mean levels. A carrier counts as spread if under about half of it lies in a sphere of 15 atoms' volume. So small a cell can't hold a shallow, hydrogen-like state. A state with no unpaired electron is spin-restricted. Each method has its own state of each charge, which is the lowest that it found, except that one with a spread carrier has to be 0.7 eV lower to count, and one with a carrier trapped elsewhere 0.5 eV. Charges that weren't tried can be lower, as the film itself can trap further carriers. A bond is any contact within 0.45 Å of the covalent radii's sum that no third atom bridges at over 80°. Formation energies have the Fermi level at the method's own valence edge, and exchange atoms with fcc Al and Si. They leave out what the glass itself gained, where undoing the defect shows a gain. An atom's spin or share is that in its Voronoi cell.", "charges_tried": ["0", "−1"], "site": "2 of 6", "place_angstrom": [3.04, 2.6, 6.68], "bonds_of_the_Si_that_was_there_in_r2scan": "Si at 2.28, Si at 2.33, Si at 2.39, Si at 2.39 Å", "the_host_cells_atoms_by_number_of_bonds_in_r2scan": {"H": {"1": 12}, "Si": {"4": 108}}, "structure_before_relaxing_made_from_the_r2scan_host": {"lattice_angstrom": [[13.572, 0.28, -0.126], [0.276, 13.263, -0.03], [-0.128, -0.032, 12.949]], "positions_angstrom": {"H1": [11.64, 12.25, 12.1], "H2": [11.4, 9.53, 2.4], "H3": [11.88, 3.35, 0.7], "H4": [11.34, 1.05, 0.19], "H5": [12.32, 9.52, 11.03], "H6": [9.45, 11.21, 11.63], "H7": [9.64, 12.77, -0.16], "H8": [11.96, 5.13, 12.61], "H9": [11.88, 5.89, 1.84], "H10": [1.2, 8.17, 11.28], "H11": [12.5, 7.93, 0.6], "H12": [12.25, 10.14, 0.12], "Si13": [7.62, 10.77, 1.34], "Si14": [1.18, 11.09, 5.65], "Si15": [9.28, 8.38, 11.72], "Si16": [6.06, 0.28, 12.4], "Si17": [3.31, 11.58, 9.46], "Si18": [6.36, 5.59, 10.45], "Si19": [-0.84, 11.26, 0.15], "Si20": [13.42, 12.73, 8.84], "Si21": [6.17, 3.42, 11.25], "Si22": [3.55, 8.13, 6.7], "Si23": [13.53, 3.16, 8.99], "Si24": [9.01, 2.97, 12.09], "Si25": [6.84, 10.78, 7.41], "Si26": [6.54, 0.76, 3.61], "Si27": [8.73, 8.7, 1.03], "Si28": [9.57, 3.83, 8.27], "Si29": [9.57, 8.93, 4.97], "Si30": [1.11, 10.61, 9.73], "Si31": [0.94, 10.8, 3.3], "Si32": [2.59, 0.47, 2.51], "Si33": [8.69, 7.71, 8.59], "Si34": [12.78, 12.33, 2.23], "Si35": [8.77, 12.8, 4.57], "Si36": [2.52, 4.09, 4.87], "Si37": [8.63, 11.31, 8.87], "Si38": [6.36, 6.62, 4.83], "Si39": [12.58, 2.44, 3.77], "Si40": [5.58, 7.16, 6.92], "Si41": [10.54, 12.89, 2.93], "Si42": [12.79, 7.16, 9.1], "Si43": [6.57, 8.65, 8.38], "Si44": [13.65, 0.07, 6.66], "Si45": [4.31, 14.51, -0.78], "Si46": [2.93, 11.34, 2.13], "Si47": [1.36, 1.55, 7.8], "Si48": [3.37, 2.33, 1.29], "Si49": [3.93, 3.93, 2.96], "Si50": [4.79, 5.73, 8.62], "Si51": [7.15, 1.16, 1.39], "Si52": [0.27, 4.97, 10.11], "Si53": [11.57, 2.64, 7.9], "Si54": [11.29, 0.86, 9.53], "Si55": [9.61, 1.22, 5.88], "Si56": [8.52, 6.52, 10.56], "Si57": [3.95, 2.96, 10.58], "Si58": [1.79, 0.21, 11.96], "Si59": [7.94, 10.65, 5.25], "Si60": [1.12, 11.29, 12.0], "Si61": [0.58, 7.5, 5.02], "Si62": [8.64, 6.7, 5.14], "Si63": [10.78, 2.36, 0.62], "Si64": [8.31, 10.46, 11.02], "Si65": [4.95, 8.57, 10.24], "Si66": [6.84, 7.26, 1.14], "Si67": [1.13, 8.51, 3.02], "Si68": [12.56, 6.13, 4.92], "Si69": [6.18, 2.18, 7.05], "Si70": [3.12, 5.78, 1.89], "Si71": [11.35, 9.01, 6.56], "Si72": [6.82, 2.75, 4.8], "Si73": [3.17, 7.6, 8.94], "Si74": [11.63, 6.71, 7.04], "Si75": [5.97, 4.59, 3.74], "Si76": [9.41, 5.96, 7.2], "Si77": [11.95, 1.46, 5.87], "Si78": [4.61, 11.76, 7.46], "Si79": [10.42, 1.97, 2.85], "Si80": [7.43, 5.11, 1.99], "Si81": [4.44, 11.06, 3.89], "Si82": [9.11, 3.03, 4.43], "Si83": [11.32, 8.63, 10.38], "Si84": [11.99, 4.53, 11.24], "Si85": [3.45, 10.38, 5.92], "Si86": [1.82, 7.99, 12.63], "Si87": [9.03, 12.71, 1.19], "Si88": [9.78, 4.56, 10.51], "Si89": [4.43, 0.68, 6.43], "Si90": [3.36, 7.62, 3.25], "Si91": [2.68, 6.52, 5.24], "Si92": [4.61, 13.36, 4.14], "Si93": [9.27, 5.19, 3.49], "Si94": [0.23, 1.53, 13.04], "Si95": [5.71, 8.06, 3.08], "Si96": [0.89, 8.46, 8.77], "Si97": [1.66, 0.22, 9.67], "Si98": [8.94, 0.3, 9.42], "Si99": [6.44, 11.22, 12.24], "Si100": [1.53, 3.51, 0.36], "Si101": [0.19, 0.78, 2.39], "Si102": [4.39, 10.55, 11.32], "Si103": [13.7, 9.46, 6.46], "Si104": [7.59, 1.45, 11.01], "Si105": [8.4, 1.84, 7.76], "Si106": [6.53, 10.23, 3.4], "Si107": [0.3, 7.33, 1.18], "Si108": [12.53, 2.25, 10.98], "Si109": [11.16, 6.38, 3.04], "Si110": [4.51, 3.43, 8.28], "Si111": [5.44, 7.02, 12.03], "Si112": [7.29, 3.37, 0.48], "Si113": [3.33, 6.24, 12.59], "Si114": [2.27, 4.52, 11.38], "Si115": [10.32, 8.57, 2.77], "Si116": [0.86, 5.15, 1.89], "Si117": [2.79, 10.1, 13.03], "Si118": [0.27, 4.17, 4.03], "Si119": [10.22, 9.56, 8.53], "Al120": [3.04, 2.6, 6.68]}}, "gap_in_hse06_ev": 1.76, "gap_in_r2scan_ev": 1.37, "levels": [{"charges": "0/−1", "above_valence_edge_in_hse06_ev": 0.64, "below_conduction_edge_in_hse06_ev": 1.12, "above_valence_edge_in_r2scan_ev": 0.47, "notes_on_hse06": ["Here the spin changes on the atoms beside the Al, and hardly on the Al itself."]}], "vertical_levels": [{"from_charge": "0", "to_charge": "−1", "above_valence_edge_in_hse06_ev": 0.82, "below_conduction_edge_in_hse06_ev": 0.95}], "states_in_hse06": [{"charge": "0", "unpaired_electrons": 1, "carriers": "on or beside the defect", "lowest_of_the_charges_tried_at_fermi_levels": "below 0.64 eV", "formation_energy_in_r2scan_ev": 0.78, "bonds_of_the_added_Al": "Si at 2.38, Si at 2.39, Si at 2.40, Si at 2.60 Å", "atoms_with_most_spin": [{"atom": "Si89", "spin": 0.24, "from_the_added_atom_angstrom": 2.6, "bonds": "Si at 2.35, Si at 2.39, Si at 2.42, Al at 2.60 Å"}, {"atom": "Al120", "spin": 0.13}, {"atom": "Si47", "spin": 0.12, "from_the_added_atom_angstrom": 2.4, "bonds": "Si at 2.31, Si at 2.38, Al at 2.38, Si at 2.41 Å"}], "unpaired_electrons_tried_in_either_method": [1], "starts": {"HSE06": 3, "r²SCAN": 11}, "largest_force_ev_per_angstrom": 0.009, "relaxed_positions_of_atoms_that_moved_over_0.15_angstrom": {"H12": [12.4, 10.1, 0.14], "Si36": [2.48, 4.17, 4.72], "Si47": [1.44, 1.4, 7.72], "Al120": [3.03, 2.78, 6.6]}}, {"charge": "−1", "unpaired_electrons": 0, "lowest_of_the_charges_tried_at_fermi_levels": "above 0.64 eV", "formation_energy_in_r2scan_ev": 1.26, "correction_included_in_hse06_ev": 0.12, "bonds_of_the_added_Al": "Si at 2.35, Si at 2.40, Si at 2.42, Si at 2.49 Å", "unpaired_electrons_tried_in_either_method": [0], "starts": {"HSE06": 1, "r²SCAN": 9}, "largest_force_ev_per_angstrom": 0.027, "relaxed_positions_of_atoms_that_moved_over_0.15_angstrom": {"H12": [12.44, 10.1, 0.15]}}], "converged_relaxations_on_16_vcpus": {"HSE06": {"count": 4, "median_seconds": 146, "longest_seconds": 160}, "r²SCAN": {"count": 20, "median_seconds": 30, "longest_seconds": 46}}}